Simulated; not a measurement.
{"formula": "CsBiMgBr6", "space_group": "P312", "property": "band gap", "method": {"name": "HSE06, without phonons or spin–orbit coupling, but for the values that name the coupling", "program": "dft", "known_error": "In our tests on 56 compounds of Tl, Pb or Bi, HSE06 without spin–orbit coupling missed the measured gap by 0.5 eV on average, and was usually too wide."}, "notes": ["HSE06's band edges were sought on its k-mesh, at points where the ground state's bands lie at or near their edges, and where its own levels pointed to a narrower gap. So a place that symmetry doesn't fix is usually taken from those bands, and is only rough.", "The change that spin–orbit coupling makes to the gap is from HSE06 made self-consistent with it.", "In our tests on 16 gaps under 4 eV, HSE06 with the coupling was 0.2 eV narrower than measured on average, and it can be 1 eV narrower in an ionic crystal.", "Coordinates of k are in the reciprocal axes of the conventional cell."], "structure": {"cell": {"a": 7.132, "c": 8.022}, "sites": [["Cs", "1a", 0, 0, 0], ["Bi", "1d", "1/3", "2/3", 0.5], ["Mg", "1f", "2/3", "1/3", 0.5], ["Br", "6l", 0.3768, 0.0199, 0.3014]], "relaxed_in": "r²SCAN+rVV10", "starting_structure": "a calculated one from the Alexandria database"}, "values": {"band_gap_eV": 4.39, "gap_type": "indirect", "valence_top_at": "near k = (0.37, −0.19, 0.49)", "conduction_bottom_at": "A", "least_direct_gap_eV": 4.45, "least_direct_gap_at": "near k = (0.67, −0.33, 0.27)", "band_gap_with_spin_orbit_eV": 3.22, "gap_type_with_spin_orbit": "indirect, but nearly direct", "least_direct_gap_with_spin_orbit_eV": 3.23}, "ground_state": {"method": "r²SCAN+rVV10", "program": "dft", "energy_above_hull_meV_per_atom": 43, "band_gap_eV": 3.92, "band_gap_with_spin_orbit_eV": 2.78, "magnetic_order": "none"}, "run_times": {"this_property": ["HSE06 single point with band energies, 2 runs (9 atoms): 17 s (12 k-points, bands at 4 k-points) and 2.4 min (3×3×3 k-mesh, bands at 9 k-points) on 16 vCPUs (Intel Xeon).", "HSE06+SOC single point with band energies (9 atoms, 12 k-points, bands at 4 k-points): 2.7 min on 16 vCPUs (AMD EPYC).", "Together these used 85 vCPU-minutes."]}}